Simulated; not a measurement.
{"formula": "Sm3NS3", "space_group": "Pnma", "property": "elastic stiffness", "method": {"name": "r²SCAN, from the stresses under strains of about 1% with the atoms relaxed, at 0 K", "program": "our DFT code", "known_error": "In our tests of r²SCAN on semiconductors and insulators without moments, the bulk modulus was typically 6% from the measured one (167 crystals), and the shear modulus 4%, mostly too high (57)."}, "notes": ["The constants are the independent ones, in Voigt's notation, with x along a and y in the plane of a and b.", "The first three moduli are a polycrystal's, as Hill's means of Reuss's and Voigt's bounds, and they give the sound speeds and the Debye temperature. The hydrostatic bulk modulus is a single crystal's, in the limit of zero pressure. The minimum conductivity is Cahill's estimate of what vibrations alone would carry in the same solid fully disordered, at high temperature, and isn't the crystal's.", "An elastically stable crystal can still have unstable vibrations.", "With 4f held in the core, any softening from those electrons' order or their response to a strain is left out. In our tests on 19 such crystals of trivalent lanthanides, eight of them elements, the bulk modulus was typically 4% from the measured one.", "The remaining notes are on the crystal's structure and ground state.", "Sm is calculated as trivalent, with its 4f electrons held in the core, so their moment and levels are left out. Its PAW file is pslibrary's, regenerated with an added f projector that was set by agreement with VASP.", "Sm's empty 4f level may really lie below the conduction band, and narrow the gap.", "The gap in r²SCAN is typically 20 to 30% too narrow, by our tests."], "structure": {"cell": {"a": 12.165, "b": 3.944, "c": 13.036}, "sites": [["Sm", "4c", 0.0456, 0.25, 0.1464], ["Sm", "4c", 0.0732, 0.25, 0.6298], ["Sm", "4c", 0.2154, 0.25, 0.863], ["N", "4c", 0.0396, 0.25, 0.7981], ["S", "4c", 0.0889, 0.25, 0.3959], ["S", "4c", 0.274, 0.25, 0.1935], ["S", "4c", 0.3655, 0.25, 0.4928]], "relaxed_in": "r²SCAN", "starting_structure": "a calculated one from the Materials Project"}, "values": {"bulk_modulus_GPa": 66.5, "shear_modulus_GPa": 34.8, "young_modulus_GPa": 88.9, "poisson_ratio": 0.28, "elastically_stable": true, "elastic_constants_GPa": {"C11": 103, "C12": 49.0, "C13": 36.9, "C22": 151, "C23": 52.6, "C33": 89.5, "C44": 45.0, "C55": 38.1, "C66": 27.2}, "density_g_per_cm3": 5.96, "hydrostatic_bulk_modulus_GPa": 64.1, "bulk_modulus_bounds_GPa": [64.1, 68.9], "shear_modulus_bounds_GPa": [33.9, 35.7], "universal_anisotropy_index": 0.34, "bulk_over_shear_modulus": 1.91, "young_moduli_along_x_y_z_GPa": [81.3, 112, 66.6], "linear_compressibilities_along_x_y_z_per_TPa": [6.08, 2.05, 7.46], "longitudinal_sound_speed_km_per_s": 4.35, "transverse_sound_speed_km_per_s": 2.42, "mean_sound_speed_km_per_s": 2.69, "debye_temperature_K": 284, "minimum_lattice_thermal_conductivity_W_per_m_K": 0.64}, "ground_state": {"method": "r²SCAN", "program": "our DFT code", "energy_above_hull_meV_per_atom": 0, "magnetic_order_without_4f_moments": "none"}, "run_times": {"this_property": ["Our DFT code, r²SCAN relaxation in a fixed cell for the elastic constants, 7 runs (28 atoms, 32 k-points): from 22 s (5 steps) to 45 s (6 steps) on 16 vCPUs (AMD EPYC), summing to 3.8 min."]}}